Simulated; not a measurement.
{"host": "amorphous Ta₅₀N₃₂O₁₈", "what": "The cells of an amorphous conductor, as hosts for diffusing guests.", "lab_check": "Only four hosts' densities were compared with measured ones, and with no pass mark. The main method's was 3% under that of Ta–Si–N (from Pokela et al.'s atomic density, 1991), 7% over that of Ni–P (Ogi et al., 2002), 0.2% under that of CuZr (as quoted in arXiv:2508.11989), and 3% under that of Pd₄Si (as quoted by Rodríguez et al., 2022).", "method": "Plane-wave PAW r²SCAN, with a Gaussian smearing of 0.1 eV. The lattices and values are on a shifted 2×2×2 mesh, and the atoms were last relaxed at the one k-point (¼, ¼, ¼). PBEsol's and RPBE's densities only scale those cells to the same pressure. The states at the Fermi level are a mean over 0.5 eV, of both spins. Neighbours lie within 0.45 Å of the sum of the two covalent radii.", "cells": "3 periodic cells with no surface, chosen from four or five for a low energy and no strong Bragg peak, though so small a cell can be partly ordered or demixed. Learned potentials quenched them from the melt (NEP89, under 1 GPa, at about 100 and 600 K/ps; PET-MAD-S 1.6 at about 300 K/ps), with springs to keep hot anions from pairing. The learned PET-MAD-S 1.6 annealed each briefly and kept whichever of 410 or more local disturbances, swaps of unlike atoms among them, lowered it, and r²SCAN relaxed it to about zero stress. Such a glass can still settle further, and a deposited film can be more porous, less pure or crystalline.", "atoms_in_a_cell": {"N": 36, "O": 20, "Ta": 56}, "in_r²SCAN_without_spin": {"density_g_cm3": 13.16, "one_cell's_rough_bulk_modulus_GPa": 230, "states_at_the_Fermi_level_per_eV_and_atom": 0.28, "mean_Bader_charges_e": {"N": -1.71, "O": -1.29, "Ta": 1.56}}, "density_g_cm3": {"r²SCAN": 13.16, "PBEsol": 13.33, "RPBE": 12.74}, "neighbours_in_r²SCAN": {"Ta around N": {"count": 4.98, "mean_Å": 2.17}, "Ta around O": {"count": 3.62, "mean_Å": 2.14}, "N around Ta": {"count": 3.2, "mean_Å": 2.17}, "O around Ta": {"count": 1.29, "mean_Å": 2.14}, "Ta around Ta": {"count": 10.62, "mean_Å": 3.18}}, "cells_in_r²SCAN_Å": [{"lattice": [[10.813, 0.061, -0.113], [0.062, 11.209, 0.119], [-0.114, 0.12, 11.208]], "atoms": "N 3.16 0.13 8.15; N 6.07 3.66 1.49; N 2.01 1.72 10.69; N 6.70 0.50 4.43; N 1.33 7.44 10.85; N 0.47 4.00 10.11; N 8.54 3.61 10.11; N 7.46 3.86 5.14; N 3.12 2.74 2.05; N 4.55 8.75 2.90; N 4.34 0.85 5.55; N 5.82 9.87 6.27; N 7.97 6.23 3.43; N 5.32 6.22 2.87; N 1.62 10.01 9.91; N 9.13 5.95 0.37; N 3.32 11.13 3.25; N 3.59 8.82 0.34; N 4.48 0.41 10.76; N 3.65 5.40 0.76; N 0.63 4.70 5.08; N 2.67 5.50 3.45; N 5.07 2.39 7.81; N 8.59 3.76 2.27; N 6.32 6.31 0.02; N 6.38 6.12 7.98; N 1.42 6.25 8.48; N 0.88 2.35 7.87; N 4.48 6.09 6.02; N 1.92 8.93 7.23; N 1.20 7.92 2.36; N 4.46 8.44 7.89; N 3.49 4.22 9.58; N 9.35 5.69 8.39; N 10.77 5.52 2.48; N 9.37 8.91 6.18; O 6.41 10.09 1.12; O 8.12 10.21 10.66; O 1.07 1.65 3.08; O 1.77 1.20 5.60; O 7.74 7.60 9.63; O 10.17 0.56 9.88; O 0.67 10.99 1.23; O 5.74 9.27 10.00; O 10.02 1.38 4.88; O 10.03 7.95 3.70; O 0.97 10.09 4.60; O 9.16 11.13 2.49; O 8.87 1.89 8.12; O 9.91 9.31 8.96; O 6.84 0.43 8.57; O 8.24 0.25 6.46; O 10.28 9.04 0.59; O 9.72 1.94 0.85; O 0.06 11.16 7.68; O 8.20 8.46 1.90; Ta 9.38 4.63 4.09; Ta 7.68 2.53 0.44; Ta 1.25 3.78 3.06; Ta 2.96 6.31 9.96; Ta 7.01 2.65 8.74; Ta 8.55 2.33 5.98; Ta 2.97 7.02 7.14; Ta 7.71 9.81 5.47; Ta 2.90 4.57 5.44; Ta 6.19 5.49 4.63; Ta 2.28 9.27 3.49; Ta 7.15 8.31 0.21; Ta 9.96 7.48 1.78; Ta 6.90 2.80 3.25; Ta 7.31 5.38 1.69; Ta 5.54 3.05 5.70; Ta 8.72 7.20 5.12; Ta 9.26 11.03 8.36; Ta 9.71 2.01 3.00; Ta 1.83 6.15 1.44; Ta 3.88 7.22 4.24; Ta 0.42 2.81 5.87; Ta 3.69 9.61 9.63; Ta 5.96 7.76 6.40; Ta 2.31 3.63 0.11; Ta 4.28 10.40 1.52; Ta 4.35 4.30 2.81; Ta 0.49 8.75 5.87; Ta 6.63 7.96 3.23; Ta 1.60 9.26 0.68; Ta 3.96 2.05 9.62; Ta 1.37 0.73 9.09; Ta 6.14 0.66 6.64; Ta 5.46 7.31 9.29; Ta 6.49 0.29 10.55; Ta 7.80 5.08 6.94; Ta 4.94 1.92 1.09; Ta 0.93 8.31 8.95; Ta 10.24 4.09 0.83; Ta 3.02 1.77 4.15; Ta 4.86 4.64 7.82; Ta 0.07 5.79 6.87; Ta 7.65 5.47 9.88; Ta 9.90 3.58 8.46; Ta 9.58 11.07 0.54; Ta 1.89 4.14 8.28; Ta 3.73 9.92 6.72; Ta 5.00 10.35 4.32; Ta 5.10 4.56 10.84; Ta 9.03 7.78 7.92; Ta 7.04 0.16 2.49; Ta 10.73 6.07 10.17; Ta 4.71 7.32 1.16; Ta 3.06 1.93 6.97; Ta 0.92 6.63 4.21; Ta 2.13 0.97 1.44"}, {"lattice": [[11.312, -0.05, -0.196], [-0.054, 11.178, -0.075], [-0.2, -0.075, 10.928]], "atoms": "N 9.82 2.46 9.42; N 4.24 6.63 1.10; N 1.32 6.14 0.56; N 2.49 4.09 1.94; N 2.29 5.80 4.13; N 8.18 8.51 8.19; N 5.50 3.83 0.83; N 8.77 10.02 4.56; N 0.62 4.18 9.94; N 9.23 6.98 2.10; N 6.63 9.56 6.08; N 6.94 6.18 0.28; N 10.50 1.62 6.58; N 5.72 4.78 6.08; N 9.27 6.17 8.03; N 0.58 7.31 7.74; N 0.11 9.76 4.25; N 8.02 3.36 0.04; N 6.31 6.22 8.52; N 4.81 8.71 4.32; N 2.81 7.17 9.73; N 7.66 4.65 2.70; N 3.02 9.45 1.42; N 0.20 3.78 3.51; N 0.68 4.19 7.20; N 3.47 3.69 7.32; N 5.78 2.50 9.13; N 2.41 9.63 8.76; N 7.39 6.99 5.93; N 3.88 6.75 6.18; N 8.41 9.75 2.12; N 7.81 2.20 3.81; N 9.07 8.31 10.60; N 10.10 7.16 5.00; N 5.25 1.05 6.27; N 6.63 7.36 3.07; O 3.91 0.21 4.19; O 4.63 2.83 4.43; O 3.57 0.89 0.50; O 5.55 1.18 2.23; O 9.01 10.66 6.93; O 0.52 9.43 0.59; O 10.06 0.31 10.49; O 1.94 1.95 4.40; O 0.85 10.35 6.53; O 4.36 5.15 9.65; O 0.86 1.23 8.79; O 0.36 2.35 1.09; O 1.71 0.11 2.70; O 7.99 1.10 1.25; O 5.62 10.94 10.33; O 9.13 3.78 7.33; O 7.93 0.41 9.05; O 10.74 9.94 8.61; O 3.03 3.02 10.09; O 10.35 0.46 1.97; Ta 7.63 5.14 7.03; Ta 0.38 2.86 5.61; Ta 10.61 5.59 6.58; Ta 8.95 5.15 1.00; Ta 8.04 6.76 9.56; Ta 1.89 10.82 4.76; Ta 10.16 0.67 8.44; Ta 8.82 0.48 3.35; Ta 3.25 2.13 6.00; Ta 4.50 9.96 8.86; Ta 6.35 4.44 9.90; Ta 8.68 8.66 6.10; Ta 9.44 3.60 3.40; Ta 9.89 10.02 0.65; Ta 7.05 0.20 7.19; Ta 0.41 1.77 3.04; Ta 7.28 9.68 9.69; Ta 5.70 2.90 7.09; Ta 6.57 3.92 4.43; Ta 4.88 7.18 10.13; Ta 7.01 2.83 1.76; Ta 7.55 7.98 1.17; Ta 2.83 7.79 7.67; Ta 5.74 5.56 2.24; Ta 9.97 4.53 9.27; Ta 10.97 7.20 0.77; Ta 4.66 8.42 2.16; Ta 2.11 8.83 10.48; Ta 4.54 5.47 7.65; Ta 9.69 2.14 0.51; Ta 3.75 4.62 0.50; Ta 2.16 5.23 6.12; Ta 9.80 8.60 3.29; Ta 1.20 9.08 2.62; Ta 6.21 8.19 7.56; Ta 3.70 0.06 2.14; Ta 0.43 4.38 1.28; Ta 6.85 9.34 3.97; Ta 3.59 4.27 3.57; Ta 8.35 6.26 4.07; Ta 6.60 10.64 1.35; Ta 6.00 1.20 4.34; Ta 2.43 6.48 2.22; Ta 7.88 2.55 8.75; Ta 10.29 8.11 8.59; Ta 2.91 7.80 4.65; Ta 0.13 5.81 4.03; Ta 0.43 8.35 5.88; Ta 10.38 11.05 5.36; Ta 2.30 0.19 7.80; Ta 5.60 6.68 4.92; Ta 8.60 2.29 5.85; Ta 1.12 6.09 9.42; Ta 1.82 3.03 8.51; Ta 4.23 1.45 9.79; Ta 4.64 10.26 5.88"}, {"lattice": [[11.033, 0.027, 0.07], [0.028, 11.167, 0.144], [0.072, 0.146, 11.45]], "atoms": "N 7.74 9.92 6.86; N 10.73 1.24 9.10; N 1.82 4.19 8.21; N 9.59 4.41 5.62; N 0.51 4.33 3.36; N 4.63 2.52 0.62; N 5.39 5.72 0.36; N 3.65 2.27 8.77; N 5.88 4.06 2.51; N 8.41 4.77 2.91; N 5.86 1.50 3.61; N 5.14 6.42 3.23; N 3.76 5.29 5.67; N 6.59 10.09 4.29; N 5.72 0.58 7.62; N 4.23 0.17 5.37; N 7.69 2.58 8.20; N 1.54 0.63 6.66; N 2.47 8.21 6.85; N 6.86 0.86 10.15; N 10.97 5.17 0.92; N 2.83 4.19 1.92; N 1.99 7.01 1.18; N 1.97 1.54 0.74; N 6.68 8.31 2.12; N 5.82 7.07 8.79; N 3.77 10.54 1.49; N 0.48 6.28 6.97; N 4.93 8.23 5.83; N 6.67 8.91 10.49; N 3.14 6.94 9.04; N 1.62 3.15 5.69; N 9.08 10.91 1.14; N 10.48 6.78 4.23; N 10.04 2.48 1.16; N 0.08 10.35 2.96; O 3.88 9.30 10.33; O 0.83 8.75 9.23; O 9.18 7.01 9.79; O 10.30 4.73 8.87; O 0.68 6.58 10.10; O 8.40 6.37 0.81; O 4.20 8.91 3.59; O 8.96 2.18 3.97; O 0.61 10.84 10.91; O 10.28 7.86 1.89; O 8.84 7.59 7.39; O 2.26 11.08 9.09; O 9.75 9.09 11.08; O 5.41 3.31 7.11; O 6.89 3.46 5.02; O 5.63 4.08 9.80; O 8.16 3.74 10.85; O 8.30 7.92 4.61; O 2.95 4.65 10.53; O 6.84 6.09 5.27; Ta 0.86 7.74 5.41; Ta 8.02 10.39 10.95; Ta 1.56 2.04 8.55; Ta 5.87 10.15 6.29; Ta 2.46 4.33 4.16; Ta 6.38 7.94 4.14; Ta 5.35 8.94 0.66; Ta 10.90 2.75 4.56; Ta 8.21 1.68 0.40; Ta 0.95 4.46 10.10; Ta 4.21 2.76 2.71; Ta 9.84 0.85 2.58; Ta 0.15 4.12 6.88; Ta 6.16 3.79 0.30; Ta 9.95 8.79 3.75; Ta 8.45 2.79 6.31; Ta 0.71 6.24 2.66; Ta 8.73 5.83 4.54; Ta 9.06 4.33 1.05; Ta 7.81 0.37 8.04; Ta 5.57 1.87 5.58; Ta 8.35 0.20 5.00; Ta 3.17 9.53 5.38; Ta 4.65 5.91 9.87; Ta 5.46 10.49 9.58; Ta 3.51 7.00 4.43; Ta 3.60 0.45 7.45; Ta 9.68 9.40 6.71; Ta 7.41 10.29 2.39; Ta 3.12 2.67 10.80; Ta 6.81 6.00 1.92; Ta 1.39 9.83 7.55; Ta 0.98 3.28 1.63; Ta 5.40 0.59 0.52; Ta 10.32 10.35 9.41; Ta 10.20 7.09 11.46; Ta 2.70 10.83 11.15; Ta 0.20 1.70 10.99; Ta 0.48 10.76 4.94; Ta 2.49 6.09 7.29; Ta 2.72 8.71 2.15; Ta 7.31 2.62 2.90; Ta 10.56 7.37 8.44; Ta 4.75 11.02 3.35; Ta 9.52 2.93 9.08; Ta 2.28 7.93 10.77; Ta 3.42 3.56 6.95; Ta 1.82 0.31 2.37; Ta 10.49 1.04 7.02; Ta 4.40 8.21 7.87; Ta 2.63 1.46 4.90; Ta 7.33 8.47 8.56; Ta 5.43 4.76 4.49; Ta 5.75 2.26 8.90; Ta 3.71 6.02 1.66; Ta 0.07 9.56 1.05"}], "run_times": ["r²SCAN relaxations of a host's cell, and its pressures in PBEsol and RPBE, in the DFT code, 2 runs (112 atoms): 64 to 66 s each on one H200.", "r²SCAN relaxations of a host's cell, and its pressures in PBEsol and RPBE, in the DFT code, 2 runs (112 atoms): 52 to 72 s each on one H100.", "a search for open vacancies on the learned potential PET-MAD-S 1.6, 3 runs (112 atoms): 1,604 to 2,287 s each on 8 vCPUs (AMD EPYC, Intel Xeon).", "a search for paths on the learned potential PET-MAD-S 1.6, 3 runs (111 atoms): 2,176 to 2,778 s each on 4 vCPUs (AMD EPYC).", "r²SCAN relaxations and elastic bands in the DFT code, for a hop into a vacancy, 12 runs (111 atoms): 40 to 173 s each on one H200.", "searches for lower electronic states, and single points in r²SCAN, PBEsol and RPBE, in the DFT code, 2 runs (112 atoms): 53 to 59 s each on one H200.", "searches for lower electronic states, and single points in r²SCAN, PBEsol and RPBE, in the DFT code (112 atoms): 52 s on one H100.", "r²SCAN relaxations at two volumes in the DFT code (112 atoms): 14 s on one H200."]}